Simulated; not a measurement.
{"step": "SiH3CH3* → CH3* + SiH3*", "covered_by": "Cl*, 14 in the cell, or 9.2 a nm²", "face": "TaSi₂(10-12)", "about": "Part of a network of reactions for the thermal atomic layer deposition of TaSi2 on itself. The slab was cut from the crystal at rev-vdW-DF2's lattice (a = 4.800, c = 6.586 Å), and is 7.6 Å thick, with its lowest 52% of atoms held and Si outermost. In rev-vdW-DF2 it had the lowest surface energy of 24 endings of 6 low-index faces that aren't polar, each in its smallest cell, at chemical potentials midway between those of the film's equilibria with its two neighbouring solids. In rev-vdW-DF2's tests of this slab with Cl, CO and an adatom, a finer k-mesh than the energies' moved an energy of adsorption by up to 0.009 eV (0.6%), a wider cell (where the site was the same) by 0.01 eV (0.7%), and more held layers by 0.06 eV (3.8%), where the percentages are of those energies' mean size.", "method": "Plane-wave PAW DFT in our DFT code. rev-vdW-DF2 made the structures and vibrations, from starts that learned potentials proposed, and r²SCAN+rVV10, optB88-vdW and RPBE are single points on those structures. optB88-vdW is close kin to rev-vdW-DF2, so their agreement shows little. RPBE has no dispersion, so it binds large fragments too weakly, to the slab and to each other. A star marks what is adsorbed. Energies are electronic, with no zero-point energy unless they say so. PET-MAD ran with D3 dispersion. The slab is Ta27Si60, with its lowest 45 atoms held, in a cell of 1.53 nm² by 27.5 Å, with a dipole correction. Its k-mesh is 2×2 shifted for structures and 3×3 shifted for energies, which are extrapolated from a Gaussian smearing of 0.2 eV. Each energy had a search for lower electronic states. rev-vdW-DF2's also tested for a magnet, and the other methods have spin only where it found one. In a bond or a structure the slab's atoms are marked (s) and the layer's (l), and z is from the slab's highest atom under the layer alone. Atoms count as bonded within 1.22 times the sum of their covalent radii plus 0.1 Å, and hollows of different stacking aren't told apart. Wavenumbers are with the slab held still, so by the reduced mass the stretch of a bond to one of its atoms is too low, by up to about half where that atom is much the lighter. The layer is held still too, so the stretch of a heavy atom's bond to one of its light atoms can be several times too low. The layer's copies are spectators, and whatever the equation names is added to them. Every structure has that same count, which stay whole on the slab but are arranged anew, and its energy is taken against the layer alone, as its own search arranged it, which needn't be the lowest way. What is added can squeeze the spectators into the rest of a small cell, which can cost more than on a wide face at this coverage. Only a metal atom that is added, bare or in a complex, may bond to spectators, and not if one of its ligands is their like. Any other bond to one counts as another species, and so as another step. Whether such a layer would form, or last at a process's temperature, isn't tested here. Each reactant and product is at its lowest found, in a cell of its own with the whole layer. But SiH3CH3* was sought by landing the free molecule, so a lower form may lie behind a barrier. A path may pass through such a form, and the values still count from the given one.", "the_layer_alone_in_rev-vdW-DF2": {"copies_by_their_bonds": {"Cl to 1 Si and 1 Ta": 8, "Cl to 1 Si": 6}, "it_rebuilds_the_face": "It moves atoms of the slab by up to about 1.4 Å."}, "search": "The learned potential PET-MAD began 18 scans and 40 guesses with the bonds half made, tried tops in 112 further arrangements of the spectators, and refined the lowest.", "known_errors": ["Against 15 barriers of small molecules on Ru, Rh, Ir and NiAl, derived from measurements (three are those of functionals that match molecular beams, one of them RPBE), the mean absolute error was 0.41 eV (46% of the mean size) in rev-vdW-DF2, 0.50 (55%) in r²SCAN+rVV10, 0.35 (39%) in optB88-vdW and 0.16 (18%) in RPBE. On average rev-vdW-DF2 put the 7 from the gas 0.56 eV (77%) too low, the 5 splittings on the surface 0.29 eV (31%) too low and the 3 recombinations 0.28 eV (22%) too high. In rev-vdW-DF2, 29 differences between them of over 0.2 eV (0.87 on average) were 58% off, and 86% had the right sign. So rev-vdW-DF2 missed our pass mark (0.2 eV and 25%, with differences under 50% off and 85% right in sign). RPBE met it. Trends between faces are barely tested. No measured case had a halogen, a precursor or a large ligand, or was on Mo or a silicide.", "That check is of clean faces. Among spectators only two values were checked, water's binding among O on Ru and CO's barrier to burning among O on Rh (with 0.44 of a layer, against the measured 0.5), and the mean absolute error was 0.18 eV (20% of the mean size) in rev-vdW-DF2, 0.33 (37%) in r²SCAN+rVV10, 0.18 (21%) in optB88-vdW and 0.27 (30%) in RPBE. These are too few for a pass.", "A lower arrangement may exist. A fragment that is no step's reactant has seldom had such a start.", "Of 161 random states and tops on covered faces, a search twice as long from another seed found one lower by over 0.1 eV for 29 (18%), by 1.12 eV at most, and only a higher one for 25. It found one for 1 of the 2 that had none.", "In 14 random cases with no spin in the narrower cells, VASP's r²SCAN+rVV10 gave the saddles' heights over their two ends within 0.008 eV of this program's on average (1.0% of their mean size), and 0.04 eV at worst."], "outcome": "Its barrier is unknown, which doesn't show that the step is slow. At the top that was found, a spectator had reacted or been pushed off, or an atom of the slab had left its site. That may mean that the layer leaves it no room or reacts with it, or only that the search failed.", "reaction_energy_eV": {"covered": {"rev-vdW-DF2": 1.25, "r²SCAN+rVV10": 1.49, "optB88-vdW": 1.5, "RPBE": 2.82, "range": "1.57 eV, 89% of their mean size (0.25 eV without RPBE)", "signs": "agree"}}, "doubts": ["Some of these results are doubtful; see the notes after them."], "notes_on_the_results": {"doubts": ["SiH3CH3*, with the layer, moves an atom of the slab by about 1.41 Å, so it doesn't simply lie on the face as that was cut.", "CH3*, with the layer, moves an atom of the slab by about 1.51 Å, so it doesn't simply lie on the face as that was cut.", "SiH3*, with the layer, moves an atom of the slab by about 1.43 Å, so it doesn't simply lie on the face as that was cut.", "The layer itself may not last. In rev-vdW-DF2 a structure of it in which one of the slab's atoms left its site lay 0.32 eV lower, and was set aside."]}, "run_times": ["a search for a fragment's layers with the learned potential PET-MAD (108 atoms): 3,490 s on 16 vCPUs (AMD EPYC).", "anneals by molecular dynamics, and relaxations with a learned potential, and not DFT (101 atoms): 125 s on one shared H100.", "relaxations with a learned potential, and not DFT (101 atoms): 1 s on one shared H100.", "rev-vdW-DF2 relaxation of a slab in our DFT code, 4 runs (101 atoms): 120 to 196 s each on 16 vCPUs (AMD EPYC).", "rev-vdW-DF2 single point on a slab in our DFT code, with a search for lower electronic states, 3 runs (101 to 109 atoms): 53 to 530 s each on 16 vCPUs (AMD EPYC, Intel Xeon).", "a search for a fragment's poses with the learned potential PET-MAD (95 atoms): 370 s on 16 vCPUs (AMD EPYC).", "a search for a step's saddles with the learned potential PET-MAD, 2 runs (95 to 109 atoms): 1,265 to 3,606 s each on 16 vCPUs (AMD EPYC, Intel Xeon).", "a search for a fragment's poses among spectators with the learned potential PET-MAD (109 atoms): 1,163 s on 16 vCPUs (Intel Xeon).", "rev-vdW-DF2 search for a saddle and its ends in our DFT code, with the learned potential PET-MAD choosing the steps (109 atoms): 10,482 s on 16 vCPUs (Intel Xeon).", "r²SCAN+rVV10 single point on a slab in our DFT code, with a search for lower electronic states, 2 runs (101 to 109 atoms): 291 to 385 s each on 16 vCPUs (AMD EPYC, Intel Xeon).", "optB88-vdW single point on a slab in our DFT code, with a search for lower electronic states, 2 runs (101 to 109 atoms): 100 to 201 s each on 16 vCPUs (AMD EPYC, Intel Xeon).", "RPBE single point on a slab in our DFT code, with a search for lower electronic states, 2 runs (101 to 109 atoms): 56 to 104 s each on 16 vCPUs (AMD EPYC, Intel Xeon).", "rev-vdW-DF2 force constants of an adsorbate by finite differences in our DFT code, 2 runs (109 atoms): 776 to 1,476 s each on 16 vCPUs (Intel Xeon)."]}